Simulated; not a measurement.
{"formula": "Nb", "space_group": "Im-3m", "property": "dilute substitutional solute", "of": {"solute": "Te"}, "method": {"name": "r²SCAN supercell, relaxed in a fixed cell and corrected for its strain", "program": "dft", "known_error": "In pure non-magnetic metals, plain r²SCAN missed 22 measured heats of solution by 0.13 eV on average and up to 0.5, 32 changes of volume by 0.6 Å³ and up to 3.8, with transition metals' the worst, and 18 bindings with a vacancy by 0.07 eV and up to 0.2, and all three heats at saturation were 0.3 to 0.7 eV too high."}, "notes": ["One atom of Te took the place of one of Nb in a supercell of 54 atoms that repeats every 9.9 Å, and the atoms were relaxed in the fixed cell.", "No site between the atoms was calculated. Each relaxation kept its starting symmetry, so a lower form with less would have been missed. Zero-point motion and the entropy of vibrations are left out."], "structure": {"cell": {"a": 3.302}, "sites": [["Nb", "2a", 0, 0, 0]], "relaxed_in": "r²SCAN", "starting_structure": "a measured one from the Crystallography Open Database"}, "values": {"replaces": "Nb", "heat_of_solution_from_its_element_eV": -0.69, "heat_of_solution_at_saturation_eV": 0.34, "change_of_volume_Å3_per_solute_atom": 2.5, "strongest_binding_with_a_neighbouring_vacancy_eV": 0.69}, "ground_state": {"method": "r²SCAN", "program": "dft", "energy_above_hull_meV_per_atom": 0, "magnetic_order": "none"}, "notes_on_the_results": {"notes": ["Its heat of solution is −0.69 eV, counted from trigonal Te (space group P3_121), so dissolving it gives off heat. At saturation the heat is 0.34 eV, with a chemical potential, counted from the element at 0 K, of −1.04 eV for Te, in equilibrium with solid Nb₅Te₄ from the Materials Project. The higher that is, the less dissolves.", "Relaxing moves the nearest atoms: 14 Nb by 0.02 Å outwards on average. By the cell's stress and the host's bulk modulus, each atom of Te would swell the crystal by 2.5 Å³, or 14% of a mean atom's volume. No moment was put on the solute.", "Its binding energy with a vacancy of Nb at 2.86 Å is 0.69 eV, so they attract. There the Te moves 0.17 Å towards the empty site. With other neighbours it is 0.34 eV for Nb at 3.30 Å. Each is counted from the solute and the vacancy in cells of their own, with every cell corrected for its strain."]}, "run_times": {"this_property": ["Choice of a supercell: 4 s on 16 vCPUs (AMD EPYC).", "r²SCAN single point, 3 runs (1 atom, 6,912 k-points): 3 to 5 s each on 4 vCPUs (AMD EPYC), summing to 12 s.", "r²SCAN single point, 8 runs: from 23 s (53 atoms, 3×3×3 k-mesh, spin-polarised) to 2.8 min (53 atoms, 128 k-points) on 16 vCPUs, summing to 7.9 min.", "r²SCAN relaxation in a fixed cell, 8 runs (3×3×3 k-mesh): from 14 s (54 atoms, 3 steps) to 49 s (53 atoms, 6 steps) on 16 vCPUs (AMD EPYC), summing to 4.0 min.", "Together these used 3.2 vCPU-hours.", "Its runs, timed or not, include those on the perfect crystal, but not any shared ones behind its elements' energies and its competing phases."]}}